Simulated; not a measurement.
{"material": "amorphous Zn₀.₇Hf₀.₃O₁.₃ on 4H-SiC", "family": "amorphous insulators on GaN and silicon carbide", "design": {"channel": "4H-SiC", "host": "Zn", "guest": "Hf", "share": 0.3, "nitrogen": 0}, "what": "one periodic stack of amorphous Zn₀.₇Hf₀.₃O₁.₃ and 4H-SiC(0001), with two interfaces", "formula": "Hf15Zn35C120H24O77Si120", "method": "Quenched from the melt with the learned potential PET-MAD, and partly relaxed in r²SCAN with the channel's inner planes held. The barriers use this stack's line-up, HSE06 edges for the channel, and dielectric-dependent PBE0 edges for the vibrating glass. The channel is two mirrored halves, whose backs are capped with hydrogen and face each other across a gap.", "check_against_measurements": {"summary": "Barriers for holes were compared with 18 photoemission values from three groups, mostly of simple oxides on GaN. A change of insulator within one group's values was 0.63 eV off, against 1.03 eV for predicting no change, but among the metal oxides alone it was hardly better than predicting no change. Barriers for electrons failed the same check (1.6 eV off, no better than no change), and oxynitrides, the interface's own dipole and the other properties are unchecked.", "properties": {"barrier for holes": {"bar": "missed, with an error in a change of 0.63 eV, where 0.5 was allowed and predicting no change gives 1.03", "least_change_taken_as_resolved": "0.65 eV"}}, "failed": {"barrier for electrons": "an error in a change of 1.63 eV, against a bar of 0.50 and 1.60 for predicting no change"}}, "known_limit": "Against 12 measured cases on GaN and SiC, ten of this method's conduction edges were within about 0.8 eV, as often high as low. MgO's was about 3 eV too low, and that of an oxide of Al and Ti 1.5 eV too high. So a change in the barrier for electrons between insulators was no better than predicting none.", "caveats": ["By our own rule, a cell is partly crystallised if its cations' strongest Bragg peak is over half a perfect crystal's. Glassy ones have 0.15 to 0.4 of it, and some lie between.", "The hybrid's gaps of these glasses can miss those of real films by about 2 eV either way. Silica's is 9.9 eV against a measured 8.9 (Afanas'ev and Stesmans, 2000), and MgO's barriers on GaN are 2.3 eV for holes and 0.1 for electrons, against a measured 1.2 and 2.8 (Supardan and colleagues, 2019)."], "quench_ps": 14.4, "partly_crystallised": false, "strongest_bragg_peak_of_the_cations": 0.258, "barriers_ev": {"electrons": -0.615, "holes": 1.75}, "r2scan_gap_at_one_k_point_ev": 2.211, "largest_force_left_ev_angstrom": 0.121, "structure_from_learned_potential": {"lattice_angstrom": [[9.228, 5.328, 0.0], [-9.228, 5.328, 0.0], [0.0, 0.0, 45.789]], "sites_fractional": [["Si", 0.0022, 0.5037, 0.5997], ["Si", 0.1648, 0.8339, 0.5991], ["Si", 0.9986, 0.0009, 0.5994], ["Si", 0.1664, 0.333, 0.5983], ["Si", 0.3344, 0.67, 0.5977], ["Si", 0.3322, 0.167, 0.5982], ["Si", 0.5, 0.5017, 0.5984], ["Si", 0.6655, 0.8375, 0.5979], ["Si", 0.4999, 0.0027, 0.5981], ["Si", 0.6658, 0.3354, 0.5988], ["Si", 0.8314, 0.6666, 0.5989], ["Si", 0.834, 0.1674, 0.5998], ["C", 0.1675, 0.6689, 0.5849], ["C", 0.3323, 0.0005, 0.5849], ["C", 0.1653, 0.1664, 0.5849], ["C", 0.3332, 0.5014, 0.5849], ["C", 0.4995, 0.8363, 0.5842], ["C", 0.4995, 0.3349, 0.5849], ["C", 0.6659, 0.6689, 0.5851], ["C", 0.8336, 0.002, 0.585], ["C", 0.6676, 0.1693, 0.5854], ["C", 0.8332, 0.5009, 0.5853], ["C", 0.9981, 0.8338, 0.5854], ["C", 0.0001, 0.3348, 0.5857], ["Si", 0.1666, 0.667, 0.5437], ["Si", 0.333, 0.9998, 0.5436], ["Si", 0.1661, 0.1664, 0.5436], ["Si", 0.3332, 0.5001, 0.5435], ["Si", 0.4998, 0.8339, 0.5432], ["Si", 0.5, 0.3336, 0.5436], ["Si", 0.6666, 0.667, 0.5436], ["Si", 0.8336, 0.0005, 0.5437], ["Si", 0.667, 0.1673, 0.5438], ["Si", 0.8334, 0.5001, 0.5439], ["Si", 0.9996, 0.8334, 0.5439], ["Si", 0.9997, 0.3335, 0.5441], ["C", 0.1667, 0.5, 0.5299], ["C", 0.3333, 0.8333, 0.5299], ["C", 0.1667, 1.0, 0.5299], ["C", 0.3333, 0.3333, 0.5299], ["C", 0.5, 0.6667, 0.5299], ["C", 0.5, 0.1667, 0.5299], ["C", 0.6667, 0.5, 0.5299], ["C", 0.8333, 0.8333, 0.5299], ["C", 0.6667, 1.0, 0.5299], ["C", 0.8333, 0.3333, 0.5299], ["C", 0.0, 0.6667, 0.5299], ["C", 0.0, 0.1667, 0.5299], ["Si", 0.1667, 0.5, 0.4885], ["Si", 0.3333, 0.8333, 0.4885], ["Si", 0.1667, 1.0, 0.4885], ["Si", 0.3333, 0.3333, 0.4885], ["Si", 0.5, 0.6667, 0.4885], ["Si", 0.5, 0.1667, 0.4885], ["Si", 0.6667, 0.5, 0.4885], ["Si", 0.8333, 0.8333, 0.4885], ["Si", 0.6667, 1.0, 0.4885], ["Si", 0.8333, 0.3333, 0.4885], ["Si", 0.0, 0.6667, 0.4885], ["Si", 0.0, 0.1667, 0.4885], ["C", 0.1667, 0.6667, 0.4747], ["C", 0.3333, 0.0, 0.4747], ["C", 0.1667, 0.1667, 0.4747], ["C", 0.3333, 0.5, 0.4747], ["C", 0.5, 0.8333, 0.4747], ["C", 0.5, 0.3333, 0.4747], ["C", 0.6667, 0.6667, 0.4747], ["C", 0.8333, 0.0, 0.4747], ["C", 0.6667, 0.1667, 0.4747], ["C", 0.8333, 0.5, 0.4747], ["C", 0.0, 0.8333, 0.4747], ["C", 0.0, 0.3333, 0.4747], ["Si", 0.1667, 0.6667, 0.4335], ["Si", 0.3333, 0.0, 0.4335], ["Si", 0.1667, 0.1667, 0.4335], ["Si", 0.3333, 0.5, 0.4335], ["Si", 0.5, 0.8333, 0.4335], ["Si", 0.5, 0.3333, 0.4335], ["Si", 0.6667, 0.6667, 0.4335], ["Si", 0.8333, 0.0, 0.4335], ["Si", 0.6667, 0.1667, 0.4335], ["Si", 0.8333, 0.5, 0.4335], ["Si", 0.0, 0.8333, 0.4335], ["Si", 0.0, 0.3333, 0.4335], ["C", 1.0, 0.5, 0.4199], ["C", 0.1667, 0.8333, 0.4199], ["C", 0.0, 0.0, 0.4199], ["C", 0.1667, 0.3333, 0.4199], ["C", 0.3333, 0.6667, 0.4199], ["C", 0.3333, 0.1667, 0.4199], ["C", 0.5, 0.5, 0.4199], ["C", 0.6667, 0.8333, 0.4199], ["C", 0.5, 1.0, 0.4199], ["C", 0.6667, 0.3333, 0.4199], ["C", 0.8333, 0.6667, 0.4199], ["C", 0.8333, 0.1667, 0.4199], ["Si", 1.0, 0.5, 0.3785], ["Si", 0.1667, 0.8333, 0.3785], ["Si", 0.0, 0.0, 0.3785], ["Si", 0.1667, 0.3333, 0.3785], ["Si", 0.3333, 0.6667, 0.3785], ["Si", 0.3333, 0.1667, 0.3785], ["Si", 0.5, 0.5, 0.3785], ["Si", 0.6667, 0.8333, 0.3785], ["Si", 0.5, 1.0, 0.3785], ["Si", 0.6667, 0.3333, 0.3785], ["Si", 0.8333, 0.6667, 0.3785], ["Si", 0.8333, 0.1667, 0.3785], ["C", 0.1667, 0.6667, 0.3648], ["C", 0.3333, 0.0, 0.3648], ["C", 0.1667, 0.1667, 0.3648], ["C", 0.3333, 0.5, 0.3648], ["C", 0.5, 0.8333, 0.3648], ["C", 0.5, 0.3333, 0.3648], ["C", 0.6667, 0.6667, 0.3648], ["C", 0.8333, 0.0, 0.3648], ["C", 0.6667, 0.1667, 0.3648], ["C", 0.8333, 0.5, 0.3648], ["C", 0.0, 0.8333, 0.3648], ["C", 0.0, 0.3333, 0.3648], ["H", 0.1667, 0.6667, 0.3414], ["H", 0.3333, 0.0, 0.3414], ["H", 0.1667, 0.1667, 0.3414], ["H", 0.3333, 0.5, 0.3414], ["H", 0.5, 0.8333, 0.3414], ["H", 0.5, 0.3333, 0.3414], ["H", 0.6667, 0.6667, 0.3414], ["H", 0.8333, 0.0, 0.3414], ["H", 0.6667, 0.1667, 0.3414], ["H", 0.8333, 0.5, 0.3414], ["H", 0.0, 0.8333, 0.3414], ["H", 0.0, 0.3333, 0.3414], ["Si", 0.0035, 0.5051, 0.0], ["Si", 0.1699, 0.8408, 0.9995], ["Si", 0.9969, 0.0053, 0.0001], ["Si", 0.1663, 0.3375, 0.0017], ["Si", 0.3332, 0.6693, 0.0005], ["Si", 0.3309, 0.1722, 0.0007], ["Si", 0.5024, 0.5077, 0.9996], ["Si", 0.6684, 0.8402, 0.0003], ["Si", 0.4983, 0.0063, 0.9988], ["Si", 0.6661, 0.3382, 0.9998], ["Si", 0.8368, 0.6732, 0.9984], ["Si", 0.8326, 0.1747, 0.9995], ["C", 0.1685, 0.6726, 0.0133], ["C", 0.3337, 0.0057, 0.0139], ["C", 0.1644, 0.1697, 0.0143], ["C", 0.3351, 0.5043, 0.0141], ["C", 0.4996, 0.838, 0.0128], ["C", 0.4997, 0.3393, 0.0131], ["C", 0.6699, 0.6728, 0.0131], ["C", 0.8319, 0.0063, 0.0137], ["C", 0.6651, 0.1707, 0.0133], ["C", 0.8355, 0.5055, 0.0129], ["C", 0.0013, 0.8386, 0.0127], ["C", 0.9997, 0.3377, 0.0143], ["Si", 0.1669, 0.6677, 0.0549], ["Si", 0.3335, 0.0009, 0.055], ["Si", 0.1661, 0.1668, 0.0553], ["Si", 0.334, 0.5008, 0.0552], ["Si", 0.4999, 0.8343, 0.0547], ["Si", 0.5001, 0.3345, 0.0547], ["Si", 0.6675, 0.6676, 0.0547], ["Si", 0.833, 0.0012, 0.055], ["Si", 0.6662, 0.1672, 0.0547], ["Si", 0.8338, 0.5011, 0.0545], ["Si", 0.0001, 0.8339, 0.0545], ["Si", 0.9995, 0.3338, 0.0552], ["C", 0.1667, 0.5, 0.0686], ["C", 0.3333, 0.8333, 0.0686], ["C", 0.1667, 1.0, 0.0686], ["C", 0.3333, 0.3333, 0.0686], ["C", 0.5, 0.6667, 0.0686], ["C", 0.5, 0.1667, 0.0686], ["C", 0.6667, 0.5, 0.0686], ["C", 0.8333, 0.8333, 0.0686], ["C", 0.6667, 1.0, 0.0686], ["C", 0.8333, 0.3333, 0.0686], ["C", 0.0, 0.6667, 0.0686], ["C", 0.0, 0.1667, 0.0686], ["Si", 0.1667, 0.5, 0.11], ["Si", 0.3333, 0.8333, 0.11], ["Si", 0.1667, 1.0, 0.11], ["Si", 0.3333, 0.3333, 0.11], ["Si", 0.5, 0.6667, 0.11], ["Si", 0.5, 0.1667, 0.11], ["Si", 0.6667, 0.5, 0.11], ["Si", 0.8333, 0.8333, 0.11], ["Si", 0.6667, 1.0, 0.11], ["Si", 0.8333, 0.3333, 0.11], ["Si", 0.0, 0.6667, 0.11], ["Si", 0.0, 0.1667, 0.11], ["C", 0.1667, 0.6667, 0.1237], ["C", 0.3333, 0.0, 0.1237], ["C", 0.1667, 0.1667, 0.1237], ["C", 0.3333, 0.5, 0.1237], ["C", 0.5, 0.8333, 0.1237], ["C", 0.5, 0.3333, 0.1237], ["C", 0.6667, 0.6667, 0.1237], ["C", 0.8333, 0.0, 0.1237], ["C", 0.6667, 0.1667, 0.1237], ["C", 0.8333, 0.5, 0.1237], ["C", 0.0, 0.8333, 0.1237], ["C", 0.0, 0.3333, 0.1237], ["Si", 0.1667, 0.6667, 0.165], ["Si", 0.3333, 0.0, 0.165], ["Si", 0.1667, 0.1667, 0.165], ["Si", 0.3333, 0.5, 0.165], ["Si", 0.5, 0.8333, 0.165], ["Si", 0.5, 0.3333, 0.165], ["Si", 0.6667, 0.6667, 0.165], ["Si", 0.8333, 0.0, 0.165], ["Si", 0.6667, 0.1667, 0.165], ["Si", 0.8333, 0.5, 0.165], ["Si", 0.0, 0.8333, 0.165], ["Si", 0.0, 0.3333, 0.165], ["C", 1.0, 0.5, 0.1786], ["C", 0.1667, 0.8333, 0.1786], ["C", 0.0, 0.0, 0.1786], ["C", 0.1667, 0.3333, 0.1786], ["C", 0.3333, 0.6667, 0.1786], ["C", 0.3333, 0.1667, 0.1786], ["C", 0.5, 0.5, 0.1786], ["C", 0.6667, 0.8333, 0.1786], ["C", 0.5, 1.0, 0.1786], ["C", 0.6667, 0.3333, 0.1786], ["C", 0.8333, 0.6667, 0.1786], ["C", 0.8333, 0.1667, 0.1786], ["Si", 1.0, 0.5, 0.22], ["Si", 0.1667, 0.8333, 0.22], ["Si", 0.0, 0.0, 0.22], ["Si", 0.1667, 0.3333, 0.22], ["Si", 0.3333, 0.6667, 0.22], ["Si", 0.3333, 0.1667, 0.22], ["Si", 0.5, 0.5, 0.22], ["Si", 0.6667, 0.8333, 0.22], ["Si", 0.5, 1.0, 0.22], ["Si", 0.6667, 0.3333, 0.22], ["Si", 0.8333, 0.6667, 0.22], ["Si", 0.8333, 0.1667, 0.22], ["C", 0.1667, 0.6667, 0.2337], ["C", 0.3333, 0.0, 0.2337], ["C", 0.1667, 0.1667, 0.2337], ["C", 0.3333, 0.5, 0.2337], ["C", 0.5, 0.8333, 0.2337], ["C", 0.5, 0.3333, 0.2337], ["C", 0.6667, 0.6667, 0.2337], ["C", 0.8333, 0.0, 0.2337], ["C", 0.6667, 0.1667, 0.2337], ["C", 0.8333, 0.5, 0.2337], ["C", 0.0, 0.8333, 0.2337], ["C", 0.0, 0.3333, 0.2337], ["H", 0.1667, 0.6667, 0.2571], ["H", 0.3333, 0.0, 0.2571], ["H", 0.1667, 0.1667, 0.2571], ["H", 0.3333, 0.5, 0.2571], ["H", 0.5, 0.8333, 0.2571], ["H", 0.5, 0.3333, 0.2571], ["H", 0.6667, 0.6667, 0.2571], ["H", 0.8333, 0.0, 0.2571], ["H", 0.6667, 0.1667, 0.2571], ["H", 0.8333, 0.5, 0.2571], ["H", 0.0, 0.8333, 0.2571], ["H", 0.0, 0.3333, 0.2571], ["Hf", 0.5075, 0.6974, 0.9369], ["Hf", 0.2538, 0.8802, 0.7686], ["O", 0.4852, 0.1933, 0.6916], ["O", 0.5005, 0.5029, 0.6348], ["O", 0.6288, 0.6552, 0.8477], ["O", 0.3329, 0.8464, 0.6821], ["O", 0.6372, 0.1516, 0.8665], ["O", 0.7056, 0.2279, 0.7453], ["O", 0.4816, 0.008, 0.9632], ["O", 0.5951, 0.835, 0.9045], ["Zn", 0.672, 0.0222, 0.8874], ["Zn", 0.8289, 0.3528, 0.942], ["O", 0.4083, 0.8403, 0.7841], ["Zn", 0.8272, 0.0222, 0.942], ["O", 0.6141, 0.4743, 0.7274], ["O", 0.9181, 0.3893, 0.8047], ["Zn", 0.1412, 0.1635, 0.9411], ["O", 0.3322, 0.655, 0.964], ["O", 0.6606, 0.3374, 0.6353], ["O", 0.8315, 0.1837, 0.9637], ["Zn", 0.1873, 0.5452, 0.7482], ["Hf", 0.132, 0.1163, 0.8217], ["O", 0.9951, 0.4192, 0.9108], ["O", 0.8464, 0.5597, 0.8448], ["O", 0.4987, 0.6684, 0.6812], ["O", 0.2015, 0.4839, 0.7909], ["O", 0.5358, 0.5759, 0.7875], ["Zn", 0.6647, 0.3361, 0.7135], ["O", 0.4016, 0.081, 0.7528], ["O", 0.6555, 0.8414, 0.6337], ["O", 0.1344, 0.6357, 0.8497], ["Zn", 0.985, 0.3474, 0.6954], ["O", 0.0088, 0.5177, 0.6349], ["O", 0.1712, 0.515, 0.6855], ["O", 0.5543, 0.3376, 0.8517], ["O", 0.8211, 0.8395, 0.682], ["O", 0.1381, 0.9417, 0.7388], ["Hf", 0.4454, 0.142, 0.8723], ["O", 0.1777, 0.3347, 0.6343], ["O", 0.1794, 0.0293, 0.6834], ["Zn", 0.0145, 0.7268, 0.8292], ["Zn", 0.6888, 0.547, 0.7658], ["O", 0.7711, 0.4664, 0.9116], ["O", 0.2516, 0.0722, 0.853], ["O", 0.037, 0.097, 0.7815], ["O", 0.3443, 0.6735, 0.634], ["Zn", 0.562, 0.2154, 0.7759], ["O", 0.6694, 0.8729, 0.8049], ["O", 0.6678, 0.8459, 0.9638], ["Hf", 0.5045, 0.4583, 0.8253], ["O", 0.0249, 0.3542, 0.7389], ["O", 0.3156, 0.6328, 0.9075], ["O", 0.3426, 0.497, 0.8464], ["Zn", 0.3199, 0.999, 0.6586], ["O", 0.1377, 0.6929, 0.7488], ["Zn", 0.6916, 0.1915, 0.6588], ["Zn", 0.7788, 0.8339, 0.8313], ["O", 0.0482, 0.7426, 0.8969], ["Zn", 0.0118, 0.7332, 0.724], ["Hf", 0.3364, 0.0259, 0.9372], ["Hf", 0.3065, 0.1296, 0.7183], ["O", 0.2756, 0.2758, 0.7404], ["O", 0.368, 0.955, 0.8983], ["Hf", 0.3151, 0.4992, 0.6622], ["O", 0.4311, 0.2189, 0.9106], ["O", 0.1843, 0.32, 0.9112], ["O", 0.1685, 0.3406, 0.966], ["Zn", 0.1513, 0.6745, 0.6661], ["Zn", 0.6687, 0.5063, 0.941], ["O", 0.9858, 0.6813, 0.6847], ["Zn", 0.4851, 0.3197, 0.6579], ["Zn", 0.4411, 0.4804, 0.7187], ["O", 0.6482, 0.4073, 0.7971], ["O", 0.3882, 0.593, 0.7435], ["Zn", 0.6746, 0.0569, 0.7263], ["O", 0.916, 0.36, 0.8586], ["O", 0.6667, 0.3443, 0.9643], ["Zn", 0.0008, 0.8499, 0.6631], ["Hf", 0.5303, 0.7556, 0.772], ["O", 0.9839, 0.0088, 0.9644], ["O", 0.3176, 0.1697, 0.965], ["Zn", 0.1436, 0.1708, 0.663], ["Hf", 0.9284, 0.5357, 0.8834], ["Zn", 0.3118, 0.4003, 0.7749], ["O", 0.8306, 0.1607, 0.6355], ["O", 0.161, 0.8358, 0.6348], ["Hf", 0.74, 0.3282, 0.8325], ["O", 0.5137, 0.5281, 0.9633], ["O", 0.8614, 0.08, 0.9023], ["Hf", 0.1082, 0.4464, 0.8292], ["O", 0.119, 0.8727, 0.7998], ["O", 0.6638, 0.8828, 0.7409], ["Zn", 0.0069, 0.8012, 0.9375], ["O", 0.1794, 0.8518, 0.9633], ["O", 0.5012, 0.0031, 0.6343], ["O", 0.1374, 0.9999, 0.9193], ["O", 0.333, 0.1653, 0.6339], ["Zn", 0.672, 0.6876, 0.6561], ["O", 0.8404, 0.6776, 0.9621], ["O", 0.8113, 0.3543, 0.686], ["O", 0.9972, 0.0044, 0.6354], ["Zn", 0.2713, 0.7702, 0.8787], ["Zn", 0.0635, 0.1939, 0.7376], ["Zn", 0.7676, 0.804, 0.7207], ["Hf", 0.5005, 0.8487, 0.6647], ["Zn", 0.999, 0.252, 0.8835], ["O", 0.6075, 0.1424, 0.8102], ["Zn", 0.8526, 0.5137, 0.6586], ["O", 0.8487, 0.7343, 0.7509], ["O", 0.9709, 0.9122, 0.8431], ["Zn", 0.0841, 0.9349, 0.8795], ["Zn", 0.3805, 0.3646, 0.9079], ["Zn", 0.8848, 0.3268, 0.7667], ["Zn", 0.8487, 0.0279, 0.6656], ["Hf", 0.4787, 0.6678, 0.8711], ["O", 0.663, 0.0208, 0.6852], ["O", 0.4577, 0.8275, 0.8537], ["O", 0.8221, 0.6611, 0.635], ["O", 0.5233, 0.5623, 0.9075], ["Hf", 0.1645, 0.481, 0.9357], ["O", 0.0009, 0.1682, 0.6943], ["O", 0.0757, 0.2439, 0.8421], ["O", 0.3254, 0.2821, 0.8076], ["Zn", 0.9857, 0.9099, 0.7696], ["O", 0.3466, 0.3521, 0.6841], ["O", 0.0179, 0.503, 0.9643], ["Zn", 0.5464, 0.9496, 0.8206]]}, "structure_after_r2scan": {"lattice_angstrom": [[9.228, 5.328, 0.0], [-9.228, 5.328, 0.0], [0.0, 0.0, 45.789]], "sites_fractional": [["Si", 0.0022, 0.5015, 0.5993], ["Si", 0.1642, 0.8311, 0.5986], ["Si", 0.9981, 0.9978, 0.5984], ["Si", 0.168, 0.3337, 0.598], ["Si", 0.3343, 0.6686, 0.5978], ["Si", 0.3322, 0.1663, 0.5977], ["Si", 0.5006, 0.5008, 0.5984], ["Si", 0.6662, 0.8365, 0.5978], ["Si", 0.5005, 0.0012, 0.5978], ["Si", 0.6656, 0.3338, 0.5989], ["Si", 0.832, 0.6649, 0.5988], ["Si", 0.8338, 0.166, 0.5991], ["C", 0.1676, 0.6672, 0.5847], ["C", 0.3323, 0.9993, 0.5849], ["C", 0.1654, 0.1655, 0.5847], ["C", 0.3344, 0.5014, 0.5847], ["C", 0.4998, 0.8349, 0.5843], ["C", 0.4996, 0.3338, 0.5849], ["C", 0.6666, 0.668, 0.5852], ["C", 0.8336, 0.0005, 0.5846], ["C", 0.6672, 0.1681, 0.5852], ["C", 0.8331, 0.4992, 0.5853], ["C", 0.9984, 0.8316, 0.585], ["C", 0.0006, 0.3335, 0.5854], ["Si", 0.1667, 0.6667, 0.5436], ["Si", 0.333, 0.9996, 0.5436], ["Si", 0.1661, 0.1662, 0.5435], ["Si", 0.3336, 0.5004, 0.5435], ["Si", 0.4998, 0.8336, 0.5433], ["Si", 0.5001, 0.3335, 0.5436], ["Si", 0.6667, 0.6669, 0.5437], ["Si", 0.8335, 0.0001, 0.5435], ["Si", 0.667, 0.1672, 0.5437], ["Si", 0.8333, 0.4997, 0.5439], ["Si", 0.9995, 0.8327, 0.5437], ["Si", 0.9999, 0.3333, 0.5439], ["C", 0.1667, 0.5, 0.5299], ["C", 0.3333, 0.8333, 0.5299], ["C", 0.1667, 1.0, 0.5299], ["C", 0.3333, 0.3333, 0.5299], ["C", 0.5, 0.6667, 0.5299], ["C", 0.5, 0.1667, 0.5299], ["C", 0.6667, 0.5, 0.5299], ["C", 0.8333, 0.8333, 0.5299], ["C", 0.6667, 1.0, 0.5299], ["C", 0.8333, 0.3333, 0.5299], ["C", 0.0, 0.6667, 0.5299], ["C", 0.0, 0.1667, 0.5299], ["Si", 0.1667, 0.5, 0.4885], ["Si", 0.3333, 0.8333, 0.4885], ["Si", 0.1667, 1.0, 0.4885], ["Si", 0.3333, 0.3333, 0.4885], ["Si", 0.5, 0.6667, 0.4885], ["Si", 0.5, 0.1667, 0.4885], ["Si", 0.6667, 0.5, 0.4885], ["Si", 0.8333, 0.8333, 0.4885], ["Si", 0.6667, 1.0, 0.4885], ["Si", 0.8333, 0.3333, 0.4885], ["Si", 0.0, 0.6667, 0.4885], ["Si", 0.0, 0.1667, 0.4885], ["C", 0.1667, 0.6667, 0.4747], ["C", 0.3333, 0.0, 0.4747], ["C", 0.1667, 0.1667, 0.4747], ["C", 0.3333, 0.5, 0.4747], ["C", 0.5, 0.8333, 0.4747], ["C", 0.5, 0.3333, 0.4747], ["C", 0.6667, 0.6667, 0.4747], ["C", 0.8333, 0.0, 0.4747], ["C", 0.6667, 0.1667, 0.4747], ["C", 0.8333, 0.5, 0.4747], ["C", 0.0, 0.8333, 0.4747], ["C", 0.0, 0.3333, 0.4747], ["Si", 0.1667, 0.6667, 0.4335], ["Si", 0.3333, 0.0, 0.4335], ["Si", 0.1667, 0.1667, 0.4335], ["Si", 0.3333, 0.5, 0.4335], ["Si", 0.5, 0.8333, 0.4335], ["Si", 0.5, 0.3333, 0.4335], ["Si", 0.6667, 0.6667, 0.4335], ["Si", 0.8333, 0.0, 0.4335], ["Si", 0.6667, 0.1667, 0.4335], ["Si", 0.8333, 0.5, 0.4335], ["Si", 0.0, 0.8333, 0.4335], ["Si", 0.0, 0.3333, 0.4335], ["C", 1.0, 0.5, 0.4199], ["C", 0.1667, 0.8333, 0.4199], ["C", 0.0, 0.0, 0.4199], ["C", 0.1667, 0.3333, 0.4199], ["C", 0.3333, 0.6667, 0.4199], ["C", 0.3333, 0.1667, 0.4199], ["C", 0.5, 0.5, 0.4199], ["C", 0.6667, 0.8333, 0.4199], ["C", 0.5, 1.0, 0.4199], ["C", 0.6667, 0.3333, 0.4199], ["C", 0.8333, 0.6667, 0.4199], ["C", 0.8333, 0.1667, 0.4199], ["Si", 1.0, 0.5, 0.3785], ["Si", 0.1667, 0.8333, 0.3785], ["Si", 0.0, 0.0, 0.3785], ["Si", 0.1667, 0.3333, 0.3785], ["Si", 0.3333, 0.6667, 0.3785], ["Si", 0.3333, 0.1667, 0.3785], ["Si", 0.5, 0.5, 0.3785], ["Si", 0.6667, 0.8333, 0.3785], ["Si", 0.5, 1.0, 0.3785], ["Si", 0.6667, 0.3333, 0.3785], ["Si", 0.8333, 0.6667, 0.3785], ["Si", 0.8333, 0.1667, 0.3785], ["C", 0.1667, 0.6667, 0.3648], ["C", 0.3333, 0.0, 0.3648], ["C", 0.1667, 0.1667, 0.3648], ["C", 0.3333, 0.5, 0.3648], ["C", 0.5, 0.8333, 0.3648], ["C", 0.5, 0.3333, 0.3648], ["C", 0.6667, 0.6667, 0.3648], ["C", 0.8333, 0.0, 0.3648], ["C", 0.6667, 0.1667, 0.3648], ["C", 0.8333, 0.5, 0.3648], ["C", 0.0, 0.8333, 0.3648], ["C", 0.0, 0.3333, 0.3648], ["H", 0.1667, 0.6667, 0.3414], ["H", 0.3333, 0.0, 0.3414], ["H", 0.1667, 0.1667, 0.3414], ["H", 0.3333, 0.5, 0.3414], ["H", 0.5, 0.8333, 0.3414], ["H", 0.5, 0.3333, 0.3414], ["H", 0.6667, 0.6667, 0.3414], ["H", 0.8333, 0.0, 0.3414], ["H", 0.6667, 0.1667, 0.3414], ["H", 0.8333, 0.5, 0.3414], ["H", 0.0, 0.8333, 0.3414], ["H", 0.0, 0.3333, 0.3414], ["Si", 0.0035, 0.4994, 0.9998], ["Si", 0.17, 0.8339, 0.0003], ["Si", 0.997, 0.9993, 0.0005], ["Si", 0.166, 0.331, 0.0022], ["Si", 0.3333, 0.6637, 0.0003], ["Si", 0.3305, 0.1654, 0.0001], ["Si", 0.5016, 0.5012, 0.0003], ["Si", 0.6665, 0.8337, 0.0006], ["Si", 0.4992, 0.0007, 0.9996], ["Si", 0.6656, 0.333, 0.9996], ["Si", 0.8356, 0.6666, 0.9981], ["Si", 0.8322, 0.1687, 0.9998], ["C", 0.1683, 0.6665, 0.0135], ["C", 0.3338, 0.0007, 0.0141], ["C", 0.1649, 0.1642, 0.0143], ["C", 0.3344, 0.4992, 0.0143], ["C", 0.499, 0.8326, 0.0132], ["C", 0.4988, 0.3331, 0.0131], ["C", 0.6696, 0.6677, 0.0132], ["C", 0.8314, 0.0007, 0.0137], ["C", 0.6656, 0.1668, 0.0135], ["C", 0.8352, 0.5004, 0.0127], ["C", 0.0008, 0.8327, 0.0128], ["C", 0.9995, 0.3327, 0.0143], ["Si", 0.1669, 0.6665, 0.0549], ["Si", 0.3334, 0.0002, 0.055], ["Si", 0.1663, 0.1658, 0.0552], ["Si", 0.3338, 0.5, 0.0552], ["Si", 0.4996, 0.8332, 0.0548], ["Si", 0.4996, 0.3331, 0.0547], ["Si", 0.6677, 0.6668, 0.0547], ["Si", 0.8328, 0.0002, 0.055], ["Si", 0.6663, 0.1666, 0.0547], ["Si", 0.8338, 0.5002, 0.0544], ["Si", 0.9998, 0.8328, 0.0545], ["Si", 0.9993, 0.333, 0.0552], ["C", 0.1667, 0.5, 0.0686], ["C", 0.3333, 0.8333, 0.0686], ["C", 0.1667, 1.0, 0.0686], ["C", 0.3333, 0.3333, 0.0686], ["C", 0.5, 0.6667, 0.0686], ["C", 0.5, 0.1667, 0.0686], ["C", 0.6667, 0.5, 0.0686], ["C", 0.8333, 0.8333, 0.0686], ["C", 0.6667, 1.0, 0.0686], ["C", 0.8333, 0.3333, 0.0686], ["C", 0.0, 0.6667, 0.0686], ["C", 0.0, 0.1667, 0.0686], ["Si", 0.1667, 0.5, 0.11], ["Si", 0.3333, 0.8333, 0.11], ["Si", 0.1667, 1.0, 0.11], ["Si", 0.3333, 0.3333, 0.11], ["Si", 0.5, 0.6667, 0.11], ["Si", 0.5, 0.1667, 0.11], ["Si", 0.6667, 0.5, 0.11], ["Si", 0.8333, 0.8333, 0.11], ["Si", 0.6667, 1.0, 0.11], ["Si", 0.8333, 0.3333, 0.11], ["Si", 0.0, 0.6667, 0.11], ["Si", 0.0, 0.1667, 0.11], ["C", 0.1667, 0.6667, 0.1237], ["C", 0.3333, 0.0, 0.1237], ["C", 0.1667, 0.1667, 0.1237], ["C", 0.3333, 0.5, 0.1237], ["C", 0.5, 0.8333, 0.1237], ["C", 0.5, 0.3333, 0.1237], ["C", 0.6667, 0.6667, 0.1237], ["C", 0.8333, 0.0, 0.1237], ["C", 0.6667, 0.1667, 0.1237], ["C", 0.8333, 0.5, 0.1237], ["C", 0.0, 0.8333, 0.1237], ["C", 0.0, 0.3333, 0.1237], ["Si", 0.1667, 0.6667, 0.165], ["Si", 0.3333, 0.0, 0.165], ["Si", 0.1667, 0.1667, 0.165], ["Si", 0.3333, 0.5, 0.165], ["Si", 0.5, 0.8333, 0.165], ["Si", 0.5, 0.3333, 0.165], ["Si", 0.6667, 0.6667, 0.165], ["Si", 0.8333, 0.0, 0.165], ["Si", 0.6667, 0.1667, 0.165], ["Si", 0.8333, 0.5, 0.165], ["Si", 0.0, 0.8333, 0.165], ["Si", 0.0, 0.3333, 0.165], ["C", 1.0, 0.5, 0.1786], ["C", 0.1667, 0.8333, 0.1786], ["C", 0.0, 0.0, 0.1786], ["C", 0.1667, 0.3333, 0.1786], ["C", 0.3333, 0.6667, 0.1786], ["C", 0.3333, 0.1667, 0.1786], ["C", 0.5, 0.5, 0.1786], ["C", 0.6667, 0.8333, 0.1786], ["C", 0.5, 1.0, 0.1786], ["C", 0.6667, 0.3333, 0.1786], ["C", 0.8333, 0.6667, 0.1786], ["C", 0.8333, 0.1667, 0.1786], ["Si", 1.0, 0.5, 0.22], ["Si", 0.1667, 0.8333, 0.22], ["Si", 0.0, 0.0, 0.22], ["Si", 0.1667, 0.3333, 0.22], ["Si", 0.3333, 0.6667, 0.22], ["Si", 0.3333, 0.1667, 0.22], ["Si", 0.5, 0.5, 0.22], ["Si", 0.6667, 0.8333, 0.22], ["Si", 0.5, 1.0, 0.22], ["Si", 0.6667, 0.3333, 0.22], ["Si", 0.8333, 0.6667, 0.22], ["Si", 0.8333, 0.1667, 0.22], ["C", 0.1667, 0.6667, 0.2337], ["C", 0.3333, 0.0, 0.2337], ["C", 0.1667, 0.1667, 0.2337], ["C", 0.3333, 0.5, 0.2337], ["C", 0.5, 0.8333, 0.2337], ["C", 0.5, 0.3333, 0.2337], ["C", 0.6667, 0.6667, 0.2337], ["C", 0.8333, 0.0, 0.2337], ["C", 0.6667, 0.1667, 0.2337], ["C", 0.8333, 0.5, 0.2337], ["C", 0.0, 0.8333, 0.2337], ["C", 0.0, 0.3333, 0.2337], ["H", 0.1667, 0.6667, 0.2571], ["H", 0.3333, 0.0, 0.2571], ["H", 0.1667, 0.1667, 0.2571], ["H", 0.3333, 0.5, 0.2571], ["H", 0.5, 0.8333, 0.2571], ["H", 0.5, 0.3333, 0.2571], ["H", 0.6667, 0.6667, 0.2571], ["H", 0.8333, 0.0, 0.2571], ["H", 0.6667, 0.1667, 0.2571], ["H", 0.8333, 0.5, 0.2571], ["H", 0.0, 0.8333, 0.2571], ["H", 0.0, 0.3333, 0.2571], ["Hf", 0.5095, 0.6747, 0.9376], ["Hf", 0.2637, 0.8281, 0.7692], ["O", 0.4913, 0.1758, 0.6898], ["O", 0.5028, 0.5015, 0.6348], ["O", 0.6327, 0.6068, 0.8488], ["O", 0.3353, 0.8525, 0.684], ["O", 0.6463, 0.1114, 0.8659], ["O", 0.7263, 0.1991, 0.7443], ["O", 0.4868, 0.9995, 0.964], ["O", 0.6095, 0.7951, 0.9032], ["Zn", 0.6806, 0.9821, 0.8871], ["Zn", 0.8276, 0.3372, 0.9425], ["O", 0.4135, 0.7857, 0.7857], ["Zn", 0.8243, 0.0065, 0.9438], ["O", 0.6269, 0.446, 0.7277], ["O", 0.9302, 0.3462, 0.8042], ["Zn", 0.1382, 0.1355, 0.9405], ["O", 0.3337, 0.6462, 0.9638], ["O", 0.6595, 0.3337, 0.6355], ["O", 0.8306, 0.1732, 0.9639], ["Zn", 0.2081, 0.5017, 0.7509], ["Hf", 0.1384, 0.0662, 0.8274], ["O", 0.9974, 0.3884, 0.9113], ["O", 0.8557, 0.5179, 0.8433], ["O", 0.5012, 0.6716, 0.6803], ["O", 0.199, 0.4085, 0.7904], ["O", 0.5672, 0.5505, 0.7886], ["Zn", 0.671, 0.3033, 0.7145], ["O", 0.4191, 0.0254, 0.7515], ["O", 0.6589, 0.8418, 0.6338], ["O", 0.1462, 0.5914, 0.8496], ["Zn", 0.9895, 0.3436, 0.6929], ["O", 0.0093, 0.5127, 0.6345], ["O", 0.1754, 0.5145, 0.6853], ["O", 0.5645, 0.2966, 0.8501], ["O", 0.8234, 0.8283, 0.6822], ["O", 0.1504, 0.8899, 0.7388], ["Hf", 0.4593, 0.1086, 0.8733], ["O", 0.1861, 0.3386, 0.6336], ["O", 0.1777, 0.0161, 0.6833], ["Zn", 0.0316, 0.6687, 0.8271], ["Zn", 0.7054, 0.5113, 0.7664], ["O", 0.7784, 0.4446, 0.9108], ["O", 0.2643, 0.0176, 0.8544], ["O", 0.0586, 0.0511, 0.7871], ["O", 0.3436, 0.6729, 0.6342], ["Zn", 0.5769, 0.1698, 0.7749], ["O", 0.6844, 0.8366, 0.8065], ["O", 0.662, 0.8341, 0.9641], ["Hf", 0.5101, 0.416, 0.8235], ["O", 0.0439, 0.3194, 0.7355], ["O", 0.3243, 0.6019, 0.9079], ["O", 0.3478, 0.4564, 0.8458], ["Zn", 0.322, 0.9941, 0.6558], ["O", 0.1402, 0.6388, 0.7505], ["Zn", 0.6892, 0.1823, 0.6587], ["Zn", 0.7844, 0.7855, 0.8331], ["O", 0.0675, 0.7038, 0.8976], ["Zn", 0.0188, 0.6822, 0.7249], ["Hf", 0.34, 0.005, 0.9378], ["Hf", 0.3146, 0.0656, 0.7173], ["O", 0.2785, 0.2142, 0.738], ["O", 0.3827, 0.9261, 0.9009], ["Hf", 0.3214, 0.4976, 0.663], ["O", 0.437, 0.1913, 0.9103], ["O", 0.1876, 0.2942, 0.9126], ["O", 0.1677, 0.3278, 0.9666], ["Zn", 0.1542, 0.6695, 0.6647], ["Zn", 0.6705, 0.4921, 0.9388], ["O", 0.9865, 0.6666, 0.6847], ["Zn", 0.4881, 0.3157, 0.659], ["Zn", 0.4443, 0.4338, 0.7229], ["O", 0.6568, 0.3607, 0.7957], ["O", 0.4079, 0.5673, 0.7433], ["Zn", 0.6895, 0.0216, 0.727], ["O", 0.9257, 0.3215, 0.8586], ["O", 0.6657, 0.3363, 0.964], ["Zn", 0.9994, 0.8376, 0.6639], ["Hf", 0.5499, 0.7187, 0.7726], ["O", 0.984, 0.9988, 0.9649], ["O", 0.3168, 0.1546, 0.9642], ["Zn", 0.1558, 0.1607, 0.6572], ["Hf", 0.9353, 0.5006, 0.8829], ["Zn", 0.2298, 0.255, 0.777], ["O", 0.8268, 0.1561, 0.6345], ["O", 0.1609, 0.8298, 0.6345], ["Hf", 0.7492, 0.2846, 0.8315], ["O", 0.5122, 0.5167, 0.9643], ["O", 0.8666, 0.051, 0.9041], ["Hf", 0.1193, 0.3997, 0.8302], ["O", 0.1308, 0.8222, 0.8003], ["O", 0.6835, 0.8526, 0.7418], ["Zn", 0.011, 0.7706, 0.9382], ["O", 0.1817, 0.8374, 0.9643], ["O", 0.5003, 0.0001, 0.6342], ["O", 0.1357, 0.966, 0.9193], ["O", 0.3311, 0.1644, 0.6339], ["Zn", 0.6718, 0.6836, 0.6558], ["O", 0.838, 0.6652, 0.9616], ["O", 0.8148, 0.3451, 0.6851], ["O", 0.9963, 0.9947, 0.6343], ["Zn", 0.282, 0.7383, 0.88], ["Zn", 0.1139, 0.1987, 0.7182], ["Zn", 0.7823, 0.7684, 0.7207], ["Hf", 0.4991, 0.8464, 0.6651], ["Zn", 0.006, 0.2212, 0.8857], ["O", 0.6229, 0.0981, 0.8091], ["Zn", 0.8512, 0.5047, 0.6579], ["O", 0.8638, 0.6999, 0.7507], ["O", 0.9763, 0.8713, 0.8458], ["Zn", 0.0896, 0.8871, 0.8807], ["Zn", 0.3805, 0.3329, 0.9099], ["Zn", 0.9101, 0.2908, 0.7655], ["Zn", 0.8446, 0.0129, 0.662], ["Hf", 0.4853, 0.6251, 0.8715], ["O", 0.6684, 0.0105, 0.6852], ["O", 0.4616, 0.7844, 0.8545], ["O", 0.8245, 0.6583, 0.635], ["O", 0.5312, 0.5285, 0.9094], ["Hf", 0.1655, 0.4632, 0.9369], ["O", 0.0094, 0.1697, 0.6841], ["O", 0.0865, 0.202, 0.8456], ["O", 0.333, 0.2288, 0.8099], ["Zn", 0.0045, 0.8731, 0.7699], ["O", 0.3535, 0.3523, 0.6845], ["O", 0.019, 0.4949, 0.9639], ["Zn", 0.5556, 0.9062, 0.8216]]}, "definitions": "The barrier for holes is the channel's valence edge less the insulator's, and that for electrons is the insulator's conduction edge less the channel's. By our own rule, the glass's valence edge passes over one filled level for every 20 anions, which in oxides usually puts it 0.2 to 0.7 eV under the highest, and with nitrogen can put it further. Its conduction edge passes over up to as many empty levels that are spread over fewer than ten atoms.", "run_times": ["r²SCAN and HSE06 on the channel's crystal (8 atoms): 8 s on 16 vCPUs (Intel Xeon).", "melt, quench and vibrations of the glass with PET-MAD, 6 runs (122 atoms): 1,444 to 3,245 s each on 4 vCPUs (AMD EPYC, Intel Xeon).", "r²SCAN relaxation of the glass in the DFT code, 6 runs (122 atoms): 225 to 778 s each on 16 vCPUs (Intel Xeon).", "levels of the glass in the DFT code, once with HSE06 and twice with dielectric-dependent PBE0, 6 runs (122 atoms): 836 to 1,852 s each on 16 vCPUs (Intel Xeon).", "melt and quench of the insulator on the channel with PET-MAD, 10 runs (295 atoms): 1,008 to 1,310 s each on 16 vCPUs (AMD EPYC, Intel Xeon).", "r²SCAN relaxation of the stack in the DFT code, 10 runs (391 atoms): 294 to 875 s each on 16 vCPUs (Intel Xeon)."]}